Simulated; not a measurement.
{"formula": "Ba2GaGeN", "space_group": "P2_1/m", "property": "point defect", "of": {"defect": "La on Ba's site", "site": ["Ba", "2e", 0.2033, 0.25, 0.9609]}, "method": {"name": "HSE06 supercell at one k-point, with the atoms held where r²SCAN+rVV10 left them after a search in PBEsol, and corrected for its size", "program": "VASP 6.6.1, with our DFT code for the band gap and the permittivities, and pydefect 0.10.1 for the correction", "known_error": "Twenty donors' levels were 0.13 eV from measured ones on average, but the eight deeper than 0.1 eV were 0.3 off and the worst 1.2; those tests had no host whose gap r²SCAN closes."}, "notes": ["Charges from +1 to −1 were calculated, in a supercell of 50 atoms whose images lie 10.6 Å apart. There, at one mean-value k-point, away from Γ, VASP relaxed eleven defect structures with PBEsol, and then, with r²SCAN+rVV10, the best at each charge that the defect held. A relaxation stops, often at its first step in the second functional, once it is predicted to gain under 4 meV more in the first or 8 meV in the second, and that gain is counted. One that runs out of steps may have up to 50 meV left. The size correction (after Kumagai and Oba) uses a static permittivity of 16 to 39 by axis, from our DFT code's perturbation theory with r²SCAN. That functional gives this crystal a direct gap of only 0.51 eV, so the permittivity is a rough one, from a coarse k-mesh that avoids the points of high symmetry. Of two sites it is on the one that is lowest at a charge of +1, by 0.43 eV in PBEsol. Its other charges were started only there, and on another site its levels may differ.", "Only the nearest neighbours are listed, so longer bonds may be left out.", "A shallow level's depth isn't the hybrid's own, since the model takes its mass and permittivity from the study in r²SCAN."], "caution": "Some of these results are doubtful; see the notes after them.", "structure": {"cell": {"a": 7.246, "b": 4.184, "c": 9.265, "beta": 108.86}, "sites": [["Ba", "2e", 0.1887, 0.25, 0.3819], ["Ba", "2e", 0.2033, 0.25, 0.9609], ["Ga", "2e", 0.5398, 0.25, 0.754], ["Ge", "2e", 0.6575, 0.25, 0.297], ["N", "2e", 0.8146, 0.25, 0.8281]], "relaxed_in": "r²SCAN+rVV10", "starting_structure": "a measured one from the Crystallography Open Database"}, "values": {"host_band_gap_eV": 0.38, "stable_charges": [1, 0], "transition_levels": [{"charges": "+1/0", "above_valence_band_eV": 0.38, "below_conduction_band_eV": 0.0, "kind": "shallow donor"}]}, "ground_state": {"method": "r²SCAN+rVV10", "program": "our DFT code", "energy_above_hull_meV_per_atom": 0, "magnetic_order": "none"}, "notes_on_the_results": {"notes": ["VASP then ran HSE06 on two of the defect's structures and on the perfect cell, with the atoms held. Those are the states that were stable in r²SCAN or might become so, with any other spin that lay lowest in PBEsol but that neither of the two could hold, and the hybrid hasn't tested any other charge. The valence-band top is the perfect cell's highest level, moved by r²SCAN's step from its k-point to the true top, and the gap of 0.4 eV is HSE06's by our DFT code.", "As the Fermi level rises through the gap, the defect's charge goes from +1 to 0. (+1/0) is shallow: no deeper state of its electron was found, and a hydrogen-like model with a calculated band mass of 0.46 free-electron masses binds it by under 0.01 eV. No negative state was found to be stable in the gap.", "Counting from the valence-band top, the study from r²SCAN+rVV10's energies, in the same gap, has (+1/0) shallow, under 0.01 eV from the conduction-band bottom by a hydrogen-like model.", "At a charge of +1, it has 3 N at 2.42 to 2.47 Å and 3 Ge at 3.59 to 3.78 Å, where Ba had 3 N at 2.68 to 2.89 Å and 3 Ge at 3.56 to 3.73 Å.", "In HSE06 some of the charge is in a band at a charge of 0, so that state is left out.", "Where La has a partly filled d or f shell, its levels are less sure, since its structures and spins come from semilocal functionals, and a hybrid too can misplace such a shell. At a charge of −1 the extra electrons spread widely from each of the search's usual starting structures that settled in PBEsol, whose conduction band lies too low. So four distorted starting structures were relaxed again at a k-point where that band lies 0.33 eV higher. None gave a settled structure with those electrons localised in the gap. A DX centre isn't ruled out.", "These further numbers aren't settled. A state at a charge of 0 isn't counted, since some of the charge is in a band. If it is counted, then by HSE06's own states, at +1 and 0, (+1/0) lies 0.10 eV inside the conduction band. The energy of so spread an electron depends on the cell. At its one k-point, the perfect crystal's lowest empty level lies 0.31 eV above the conduction-band bottom, and the electron gains up to 0.10 eV by exchange with itself.", "In r²SCAN+rVV10 the crystal's bands meet or nearly do, so its step to the valence-band top is rough.", "The remaining notes are on the crystal's structure and ground state.", "In r²SCAN+rVV10, a gap as narrow as this crystal's is often half the real one, or less."]}, "run_times": {"this_property": ["Our DFT code, r²SCAN single point, 2 runs (10 atoms): 8 s (36 k-points) and 14 s (144 k-points) on 4 vCPUs (AMD EPYC).", "Our DFT code, r²SCAN single point with band energies (10 atoms, 96 k-points, bands at 160 k-points): 14 s on 16 vCPUs (AMD EPYC).", "Our DFT code, r²SCAN single point with band energies, 2 runs (10 atoms, 96 k-points): 13 s (bands at 15 k-points) and 14 s (bands at 22 k-points) on 4 vCPUs (AMD EPYC).", "Our DFT code, HSE06 single point with band energies, 4 runs (10 atoms, 70 k-points): from 3.0 min (bands at 2 k-points) to 6.0 min (bands at 14 k-points) on 16 vCPUs (AMD EPYC), summing to 18 min.", "Our DFT code, r²SCAN single point with band energies (10 atoms, 72 k-points, bands at 4 k-points): 13 s on 4 vCPUs (AMD EPYC).", "Our DFT code, r²SCAN DFPT permittivity and Born charges with their ground state (10 atoms, 36 k-points): 2.1 min on 16 vCPUs (AMD EPYC).", "Our DFT code, r²SCAN DFPT Γ-point phonons with their ground state (10 atoms, 36 k-points): 7.4 min on 16 vCPUs (AMD EPYC).", "pydefect, finite-size charge corrections, 11 runs: 2 to 3 s each on 4 vCPUs (AMD EPYC), summing to 26 s.", "Its runs, timed or not, include those on the perfect crystal, and the semilocal search for the defect's structures."]}}